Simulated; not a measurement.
{"formula": "SrInAlS4", "space_group": "Cmcm", "property": "electronic permittivity and Born charges", "method": {"name": "HSE06 perturbation theory, with the ions held, on the structure from r²SCAN+rVV10", "program": "dft", "known_error": "In our tests of HSE06 on 19 crystals without moments, the electronic permittivity was typically 2% from the measured one, and at worst 35% too low."}, "notes": ["The indices and the reflectance, at normal incidence, hold well below the gap and above the vibrations, and the polarisability is by Clausius and Mossotti's relation. A single permittivity is a mean over directions, and the single index and the reflectance follow from the mean electronic permittivity. The principal indices are listed lowest first, and the birefringence is their spread.", "Tensors have x along a and y in the plane of a and b, and a Born tensor is that of the atom at its site's listed position, with a row for each direction of the field. An element's sites are numbered in the structure's order.", "The structure's stability wasn't tested in HSE06.", "The remaining notes are on the crystal's structure and ground state.", "The gap in r²SCAN+rVV10 is typically 20 to 30% too narrow, by our tests."], "values": {"electronic_permittivity": 4.34, "refractive_index": 2.08, "principal_refractive_indices": [2.008, 2.095, 2.147], "birefringence": 0.138, "reflectance_below_the_gap": 0.124, "electronic_polarisability_Å3_per_formula_unit": 22.7, "electronic_permittivity_tensor": [[4.03, 0, 0], [0, 4.39, 0], [0, 0, 4.61]], "born_charges_e": [{"site": "Sr", "mean": 2.69, "tensor": [[3.12, 0, 0], [0, 2.8, -0.19], [0, 0.1, 2.13]]}, {"site": "In", "mean": 2.71, "tensor": [[2.17, 0, 0], [0, 2.77, 0], [0, 0, 3.18]]}, {"site": "Al", "mean": 2.47, "tensor": [[1.85, 0, 0], [0, 2.57, 0], [0, 0, 2.99]]}, {"site": "S1", "mean": -1.95, "tensor": [[-0.89, 0, 0], [0, -2.21, -0.1], [0, -0.15, -2.74]]}, {"site": "S2", "mean": -1.98, "tensor": [[-2.68, 0, 0], [0.07, -1.86, 0], [0, 0, -1.41]]}]}, "structure": {"cell": {"a": 7.829, "b": 11.825, "c": 7.798}, "sites": [["Sr", "4a", 0, 0, 0], ["In", "4c", 0, 0.3578, 0.25], ["Al", "4c", 0, 0.6383, 0.25], ["S", "8f", 0, 0.2486, 0.518], ["S", "8g", 0.2196, 0.5122, 0.25]], "relaxed_in": "r²SCAN+rVV10", "starting_structure": "a calculated one from the Alexandria database"}, "ground_state": {"method": "r²SCAN+rVV10", "program": "dft", "energy_above_hull_meV_per_atom": 97, "magnetic_order": "none"}, "run_times": {"this_property": ["HSE06 single point (14 atoms, 16 k-points): 22 s on 16 vCPUs (Intel Xeon).", "HSE06 DFPT permittivity and Born charges with their ground state (14 atoms, 16 k-points, 64-point k-mesh for the field's response in a reduced basis, 240-point k-mesh for the sum of the electric susceptibility, 2×2×2 k-mesh for the exact exchange in that response): 61 min on 32 vCPUs (Intel Xeon).", "Together these used 33 vCPU-hours."]}}